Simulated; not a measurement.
{"formula": "C16H12CoN6S2", "space_group": "C2/c", "property": "surface energy and band edges", "of": {"face": "(1 0 0)", "termination": "half a plane of H, with H at 0.63 Å, C at 1.04 Å, C at 1.40 Å, H at 1.77 Å, C at 2.02 Å, C at 2.73 Å, half a plane of H at 3.00 Å and C at 3.37 Å beneath it as cut"}, "method": {"name": "r²SCAN+rVV10 on a slab, with HSE06 for the band edges that are marked so", "program": "dft", "known_error": "Magnets with a gap are untested, and on ten faces of other crystals ionisation energies were on average 0.8 eV too low in r²SCAN and 0.4 eV off in HSE06, and up to 1.7 and 1.1 too low."}, "notes": ["The slab was started in the crystal's magnetic order, and no other was tried at the face.", "Layers, chains or molecules can stay where the learned potential left them, with forces under the limit, so the outer atoms' moves are unsure.", "The moments are sizes, for each element's outermost atoms, however deep those lie. Each is within a sphere whose radius is about 0.4 of its atom's shortest bond, so a change in that bond at the face changes the value by that alone.", "The cut isn't flat, but goes round some atoms.", "The cut breaks no bond between nearest neighbours.", "The slab's atoms weren't shaken in DFT, so any distortion that orders the orbitals at the face may have been missed. In our tests with a U on six faces whose ions have a choice of orbitals, shaking lowered two surface energies, by 12 and 23%.", "The slab is bare and stoichiometric. A learned potential (PET-OMat) chose its cut and starting positions, from which r²SCAN+rVV10 relaxed it, with its middle held. A reconstruction may have been missed.", "The remaining notes are on the crystal's structure and ground state.", "Without a U, the gap in r²SCAN+rVV10 of a compound with moments on an open d shell can be several times too narrow.", "r²SCAN+rVV10 can choose the wrong magnetic order, or give one to a crystal that really has none."], "caution": "The crystal's structure or ground state is in some doubt; see the notes after the results.", "structure": {"cell": {"a": 21.742, "b": 7.47, "c": 11.004, "beta": 113.24}, "sites": [["Co", "4a", 0, 0, 0], ["C", "8f", 0.0662, 0.2974, 0.2216], ["C", "8f", 0.106, 0.0903, 0.8684], ["C", "8f", 0.1379, 0.1765, 0.6864], ["C", "8f", 0.1558, 0.1179, 0.8178], ["C", "8f", 0.188, 0.1931, 0.6387], ["C", "8f", 0.2232, 0.0871, 0.8998], ["C", "8f", 0.2276, 0.3877, 0.1484], ["C", "8f", 0.2456, 0.3368, 0.2795], ["N", "8f", 0.0468, 0.1869, 0.1391], ["N", "8f", 0.0656, 0.064, 0.9101], ["N", "8f", 0.071, 0.2163, 0.605], ["H", "8f", 0.0482, 0.2867, 0.655], ["H", "8f", 0.0684, 0.2902, 0.5249], ["H", "8f", 0.1743, 0.2381, 0.5376], ["H", "8f", 0.1755, 0.4086, 0.0849], ["H", "8f", 0.207, 0.319, 0.3176], ["H", "8f", 0.2359, 0.0459, 1.0012], ["S", "8f", 0.0934, 0.4491, 0.3362]], "relaxed_in": "r²SCAN+rVV10", "starting_structure": "a measured one from the Crystallography Open Database", "slab": {"atoms": 222, "thickness_A": 30.0, "surface_cell": {"a": 7.47, "b": 11.0, "gamma": 90.0}}}, "values": {"surface_energy_J_per_m2": 0.15, "ionisation_energy_eV": 4.29, "electron_affinity_eV": 3.06, "ionisation_energy_hse06_eV": 5.14, "electron_affinity_hse06_eV": 1.82, "gap_at_face_eV": 1.23, "tensile_surface_stress_averaged_over_directions_N_per_m": 0.0, "outer_atoms_move_out_from_slab_middle_A": {"H": -0.06}, "moment_within_spheres_of_topmost_atoms_μB": {"Co": 2.52}, "their_moment_within_spheres_in_the_crystal_μB": {"Co": 2.53}}, "ground_state": {"method": "r²SCAN+rVV10", "program": "dft", "energy_above_hull_meV_per_atom": 237, "magnetic_order": "ferromagnetic", "kind_of_order_is_decided_in_this_method": false}, "notes_on_the_results": {"notes": ["The remaining notes are on the crystal's structure and ground state.", "The magnetic order is undecided, since the lowest states are too close to rank with confidence."]}, "run_times": {"this_property": ["The learned potential PET-OMat, first guess at the structure, which DFT may not use (74 atoms): 49 s on 4 vCPUs (AMD EPYC).", "The learned potential PET-OMat, screening and relaxations of candidate slabs, 6 runs: from 10 s (at most 96 atoms) to 20 min (at most 200 atoms, 6 faces) on 16 vCPUs (AMD EPYC), summing to 46 min.", "r²SCAN+rVV10 relaxation in a fixed cell, 6 runs (spin-polarised, cell with vacuum): from 3.1 min (148 atoms, 6 k-points, 9 steps) to 15 min (222 atoms, 9 k-points, 13 steps) on 16 vCPUs, summing to 53 min.", "r²SCAN+rVV10 single point, 12 runs (spin-polarised): from 48 s (74 atoms, 18 k-points) to 9.6 min (148 atoms, 8 k-points, cell with vacuum) on 16 vCPUs, summing to 43 min.", "r²SCAN+rVV10 single point with band energies, 4 runs (spin-polarised): from 50 s (74 atoms, 9 k-points, bands at 1 k-point) to 20 min (222 atoms, 8 k-points, bands at 9 k-points, cell with vacuum) on 16 vCPUs (Intel Xeon), summing to 35 min.", "HSE06 single point with band energies (74 atoms, 9 k-points, bands at 3 k-points, spin-polarised): 1.7 min on 32 vCPUs (Intel Xeon).", "HSE06 single point, 3 runs (148 atoms, spin-polarised, cell with vacuum): from 18 min (3 k-points) to 26 min (4 k-points) on 16 vCPUs (Intel Xeon), summing to 68 min.", "Together these used 66 vCPU-hours.", "These runs were for 3 cuts of its faces together."]}}